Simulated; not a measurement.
{"formula": "Sb2S3", "space_group": "C2/m", "property": "large polarons", "method": {"name": "r²SCAN+rVV10, by Fröhlich's model and Feynman's solution of it, from the band masses, the Born charges and the vibrations at Γ, with the response to a field in r²SCAN", "program": "dft", "known_error": "In our tests on six simple semiconductors and halides, the electrons' coupling lay within 20% of the value that follows from measurements in five (listed by Devreese, arXiv:cond-mat/0004497) and was half of it in CuCl (whose measured phonon we took from memory), and holes, edges of d or f bands and compounds of Pb, Bi or Po weren't tested."}, "notes": ["Spin–orbit coupling is left out. Where an edge is made of the levels of Sb, other than s levels, it can change that carrier's mass severalfold, and the other values change with the mass.", "Masses are in electron masses, at the polar phonons' energy from each band edge, and α is the Fröhlich coupling. The model leaves out short-range forces, which can trap a carrier whatever its α.", "Here k is in the reciprocal vectors of the cell that is given.", "The remaining notes are on the crystal's structure and ground state.", "The gap in r²SCAN+rVV10 is typically 20 to 30% too narrow, by our tests."], "caution": "Some of these results are doubtful; see the notes after them.", "structure": {"cell": {"a": 13.762, "b": 3.805, "c": 11.176, "beta": 80.95}, "sites": [["Sb", "4i", 0.1284, 0, 0.4894], ["Sb", "4i", 0.2847, 0, 0.8319], ["S", "4i", 0.1342, 0, 1.0729], ["S", "4i", 0.2925, 0, 0.3682], ["S", "4i", 0.4263, 0, 0.6556]], "relaxed_in": "r²SCAN+rVV10", "starting_structure": "a guess, made by putting other elements into a known structure and scaling its cell"}, "values": {"electron_frohlich_coupling": 1.19, "electron_polaron_binding_meV": 30, "electron_polaron_mass_m_e": 0.37, "hole_frohlich_coupling": 2.44, "hole_polaron_binding_meV": 61, "hole_polaron_mass_m_e": 1.8, "mean_longitudinal_polar_phonon_meV": 25}, "ground_state": {"method": "r²SCAN+rVV10", "program": "dft", "energy_above_hull_meV_per_atom": 50, "magnetic_order": "none"}, "notes_on_the_results": {"notes": ["ε∞ is 8.64 and ε₀ is 46.7, and 1/ε∞ − 1/ε₀, as a mean over directions, is 0.0910. The longitudinal polar modes that screen most lie between 11 and 40 meV. One mean stands for them only roughly.", "Electrons, at the zone-boundary point k = (1, 0, 0): the conductivity mass is 0.30, and α uses ⟨√m⟩² = 0.29. Summed over the polar modes, α is 1.19, and with a mean phonon of 25 meV the length √(ħ/2mω) is 23.0 Å. The polaron is bound by 29.9 meV, and its mass is 0.37. Another valley at the zone-boundary point k = (0, 0, 0.5), 0.07 eV further from the gap, is left out.", "Holes, at the zone-boundary point k = (1, 0, 0): the conductivity mass is 0.88, and α uses ⟨√m⟩² = 1.2. Summed over the polar modes, α is 2.44, and with a mean phonon of 24 meV the length √(ħ/2mω) is 11.5 Å. The polaron is bound by 61.4 meV, and its mass is 1.8. With the band's anisotropy, the coupling adds to the polaron's mass, to first order, as α = 3.42 would in a round band. By direction and band, the masses run from about 0.37 to 6.9 or more, so one mass stands for them only roughly.", "Each band within 0.12 eV of an edge is calculated out to 0.4 Å⁻¹ from it, and interpolated smoothly between the calculated directions. The conductivity mass is from the carriers' mean squared speed in those bands, by Boltzmann's weights. Their kT is set to two fifths of the phonons' energy, so that a parabolic band's current would be carried at that energy.", "For the coupling and the range of masses, a band is taken as a parabola in each direction, which understates α and the polaron's mass where it flattens further out. Where it doesn't reach the phonons' energy, the parabola is fitted where it comes nearest to that, and is rough. In the coupling, a split-off band counts by its Boltzmann factor at 300 K, or is left out if it's over 0.04 eV away and flat in some direction. A polaron's mass is the conductivity mass times the factor that Feynman's whole solution gives for the ellipsoid that best fits its band.", "With so narrow a calculated gap, ε∞ and a light band's mass can be far off, and the polarons' values with them.", "The remaining notes are on the crystal's structure and ground state.", "The crystal's relaxation moved far from the starting structure.", "Started from a learned potential's guess instead, DFT relaxes the crystal into another form, with space group C2/m and 26.08 Å³ per atom, which is 12 meV per atom lower.", "The crystal lies 50 meV per atom above another structure of this formula, one from the Materials Project in space group Pnma."]}, "run_times": {"this_property": ["r²SCAN+rVV10 finite-difference Γ-point phonons with their ground state, 2 runs (10 atoms): 98 s (96 k-points) and 4.0 min (405 k-points) on 16 vCPUs (AMD EPYC).", "r²SCAN DFPT permittivity and Born charges with their ground state (10 atoms, 96 k-points, further k-points of its own for the field's response): 35 s on 16 vCPUs (AMD EPYC).", "r²SCAN+rVV10 single point with band energies (10 atoms, 36 k-points, bands at 105 k-points): 8 s on 16 vCPUs (AMD EPYC).", "r²SCAN+rVV10 single point with band energies, 3 runs (10 atoms, 36 k-points): from 9 s (bands at 10 k-points) to 10 s (bands at 15 k-points) on 4 vCPUs (AMD EPYC), summing to 29 s.", "Together these used 1.7 vCPU-hours."]}}